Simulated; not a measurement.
{"material": "amorphous SiO₂/largely crystalline HfO₂ with an oxide layer of Te, at 10.9×10¹⁴ cations/cm²", "family": "thinner and thicker dipole layers between amorphous silica and largely crystalline hafnia", "design": {"dopant": "Te", "codopant": null, "share": 50, "cations": 12}, "added_cations_1e14_per_cm2": {"Te": 10.88}, "method": "Learned potentials made this structure. NEP89 quenched the two films, and PET-MAD relaxed them, and then, with every mass set to 25 u, melted the middle of the stack at 5000 K, held it at 3200 K for 4.5 ps, cooled it to 1400 K in 9 ps and then to 100 K, and relaxed it. r²SCAN at 500 eV (PAW, Γ point, dipole correction) then relaxed it for up to 12 steps, towards 0.12 eV/Å. Atoms tagged 0 stayed where the potentials put them, and those tagged 2 moved as one body. The undoped stacks' and crystalline oxides' values were calculated beforehand in the DFT code, with the same PAW files. A threshold shift is the vacuum step of a blank, which is the same stack with a layer of HfO₂, less this stack's. The blank's layer has as many cations as this one. What HSE06 adds to the blank is taken from a blank with eight. No cell was tested for whether bonds still join the silica to the hafnia.", "check_against_measurements": "At this dose the method failed its check. With La, Al and Y, mean shifts from the blank were 0.37 V off, where predicting no shift gives 0.29, though the three came out in the measured order. From the stack with no layer, which wasn't the check's zero, they were 0.20 V off. The measured values were interpolated or scaled from other doses, and the other elements and quantities are unchecked at this one. No measured shift was compared for Te.", "limits": "There is no silicon channel, gate metal or fixed charge, and the layer was put at the interface by hand. The potentials have no explicit long-range electrostatics. PET-MAD's energies favour large dipoles more than r²SCAN's do, so it probably exaggerates differences between layers. The slab's free faces can set its gap. The melt's height is fixed by an assumed volume for each oxide, which the added thickness mostly repeats.", "note": "This is one small glass. Its step scatters from glass to glass by 0.6 to 1.2 V, depending on the layer, so only the mean of many is a prediction. A state's shares are as the DFT code divides it among the atoms, and another division would give other shares.", "zero_of_the_shifts": "The blank only adds HfO₂ to HfO₂, which should shift nothing, yet its vacuum step lies 0.41 ± 0.05 V from that of the stack with no layer, for an unknown cause. So the zero of these shifts is unsure by about that much, and those from the blank were mostly more negative than the measured ones.", "threshold_shift_of_all_cells_V": {"mean": -0.941, "standard_error": 0.08, "cells": 128, "mean_from_the_stack_with_no_layer": -0.531}, "r2SCAN": {"vacuum_step_hafnia_less_silica_eV": -0.797, "slab_gap_eV": 3.485, "highest_filled_state_shares": {"O": 0.77, "Si": 0.0, "Hf": 0.03, "Te": 0.21}, "lowest_empty_state_shares": {"O": 0.46, "Si": 0.0, "Hf": 0.03, "Te": 0.51}, "threshold_shift_V": -0.92, "largest_force_left_eV_per_angstrom": 0.07, "dopants": {"Te": {"effective_coordination_number": 3.39, "oxygen_bond_angstrom": 1.939, "share_of_its_oxygens_on_Si": 0.27, "share_of_its_oxygens_on_Hf": 0.33}}, "Si_O_Si_bridges": 43, "oxygens_on_one_Si": 10, "O_O_bonds": 0}, "structure_from_the_learned_potentials": {"cell_angstrom": [10.5, 10.5, 32.0], "elements": "O O Si O O O O O O Si Si Si Si O O Si O Si O O O Si Si O O Si O O Si O O O O Si O Si Si O O Si O O O O O O O O Si O O O Si O O O O Si Si Si Si O Si Si O O O O O Si O O Hf O O Hf O Hf Hf O O O Hf Hf O O Hf O Hf O Hf O O O Hf O Hf O O O O O Hf O O O O O O O O O O O O O O O O Hf O O Hf Hf O O O Hf O O Hf Hf O O O Hf O O Hf Hf O Hf Hf Hf O Te O Te O O O O O O O O Te O O O O Te O O O Te Te O O O Te Te Te O O Te Te O Te O", "tags": "110010010100100011101110111010101001111001101001011001010110000100111010212121212121211122222212111112212222111211112111111211222211222212212122111111111111111111111111111111111111", "positions_angstrom": [[2.822, 9.25, 12.411], [5.635, 10.004, 12.201], [0.344, 5.976, 6.303], [9.718, 9.804, 5.492], [4.908, 3.087, 10.635], [4.152, 6.838, 7.99], [7.251, 0.693, 5.376], [0.134, 4.435, 12.421], [0.529, 8.757, 7.61], [7.562, 2.819, 12.575], [0.458, 9.596, 8.982], [3.5, 6.407, 6.563], [3.832, 6.804, 10.848], [6.832, 5.11, 6.853], [0.654, 3.058, 8.035], [5.507, 4.121, 6.722], [6.846, 10.346, 9.853], [9.225, 8.328, 11.233], [8.404, 5.439, 9.283], [6.113, 8.684, 7.996], [2.694, 2.146, 9.359], [5.068, 4.408, 9.698], [7.784, 5.466, 10.75], [4.323, 5.068, 6.106], [5.697, 6.62, 16.307], [1.694, 8.516, 11.452], [3.426, 5.122, 17.4], [5.189, 3.599, 8.23], [1.085, 2.056, 9.183], [5.562, 2.706, 5.85], [6.219, 5.388, 10.283], [8.28, 10.356, 7.579], [8.643, 2.733, 13.822], [6.818, 10.139, 8.263], [4.544, 0.043, 5.46], [0.966, 3.15, 11.934], [4.063, 10.335, 12.475], [4.669, 6.82, 12.213], [9.621, 8.96, 9.763], [5.759, 1.071, 6.013], [3.595, 9.379, 7.61], [4.368, 8.155, 10.018], [7.941, 4.125, 11.668], [9.48, 6.137, 7.233], [8.16, 9.346, 11.926], [8.721, 3.647, 7.583], [3.735, 7.748, 5.601], [1.646, 9.354, 10.061], [0.486, 8.895, 5.976], [0.386, 2.375, 10.623], [8.453, 6.858, 11.334], [1.92, 6.02, 6.781], [4.563, 8.34, 8.414], [6.17, 5.296, 13.8], [1.916, 9.595, 5.531], [3.803, 5.381, 10.024], [0.292, 7.362, 5.407], [7.045, 10.426, 11.449], [3.473, 2.38, 10.758], [8.717, 0.44, 6.108], [3.476, 9.358, 5.982], [0.119, 4.393, 5.824], [10.071, 3.192, 6.819], [1.154, 2.386, 17.019], [9.642, 1.796, 6.106], [0.574, 0.648, 8.606], [0.17, 8.363, 12.038], [2.55, 3.346, 11.678], [2.251, 7.04, 11.157], [8.234, 5.179, 7.72], [7.624, 1.408, 11.766], [5.866, 0.78, 7.609], [6.64, 5.938, 25.097], [3.544, 8.289, 15.137], [4.891, 7.052, 24.806], [6.461, 6.976, 21.028], [6.638, 4.565, 26.569], [4.972, 4.327, 22.488], [1.392, 3.274, 26.197], [10.306, 8.404, 22.563], [3.142, 4.566, 26.568], [6.634, 0.391, 23.057], [8.391, 8.525, 26.193], [1.535, 9.59, 22.525], [1.393, 9.78, 24.611], [6.654, 3.139, 22.872], [8.33, 4.277, 22.496], [5.109, 2.861, 20.936], [3.139, 5.938, 25.095], [3.14, 9.815, 26.569], [10.141, 0.692, 25.093], [10.14, 4.568, 26.57], [3.141, 2.124, 26.624], [6.641, 7.374, 26.622], [3.174, 6.922, 21.409], [1.392, 4.529, 24.614], [10.373, 7.143, 20.918], [9.998, 5.695, 22.634], [6.58, 7.389, 18.934], [10.118, 8.698, 19.3], [4.095, 0.028, 16.748], [8.389, 4.53, 24.615], [8.391, 3.274, 26.197], [3.804, 5.747, 14.579], [10.141, 2.126, 26.621], [3.14, 7.374, 26.62], [4.891, 1.803, 24.807], [10.141, 7.377, 26.621], [8.321, 0.135, 21.13], [7.488, 5.076, 17.694], [9.165, 9.896, 17.064], [8.389, 9.779, 24.609], [1.489, 5.745, 20.984], [10.163, 0.411, 22.995], [2.384, 8.628, 17.839], [3.178, 0.383, 22.929], [8.39, 7.054, 24.806], [7.686, 5.14, 20.598], [6.674, 5.708, 22.869], [6.674, 1.604, 21.471], [6.529, 8.375, 22.589], [8.38, 2.717, 20.968], [10.098, 1.61, 21.37], [6.64, 0.689, 25.097], [10.06, 3.163, 22.805], [8.392, 7.741, 21.098], [10.14, 9.818, 26.563], [1.392, 8.525, 26.194], [4.89, 9.776, 24.612], [1.392, 1.806, 24.806], [8.396, 9.245, 22.587], [1.249, 4.338, 22.445], [4.892, 4.527, 24.612], [6.641, 2.124, 26.623], [6.641, 9.816, 26.568], [4.891, 8.522, 26.196], [3.075, 3.237, 19.201], [8.39, 1.805, 24.806], [3.14, 0.689, 25.098], [1.227, 10.01, 19.07], [1.39, 7.054, 24.805], [4.865, 9.616, 22.41], [10.14, 5.94, 25.098], [4.892, 3.273, 26.195], [5.158, 3.459, 15.71], [3.176, 2.149, 20.77], [9.846, 0.805, 19.27], [10.264, 3.614, 14.325], [6.118, 2.742, 13.263], [1.348, 0.961, 17.714], [3.992, 0.37, 14.029], [3.277, 10.419, 19.399], [3.148, 5.662, 23.011], [7.232, 1.005, 17.933], [2.668, 2.727, 16.408], [5.408, 0.23, 20.842], [8.558, 9.932, 19.053], [1.162, 2.876, 20.942], [9.818, 5.896, 19.206], [3.162, 8.348, 22.816], [1.184, 0.291, 20.929], [4.736, 3.99, 13.94], [1.665, 8.264, 20.713], [3.651, 0.956, 11.431], [6.599, 9.124, 16.48], [7.607, 0.2, 16.277], [1.479, 5.54, 17.759], [4.72, 8.163, 20.78], [3.126, 3.312, 22.368], [0.048, 2.284, 15.833], [5.148, 6.996, 14.172], [2.879, 9.978, 15.342], [7.25, 7.075, 17.2], [0.83, 2.292, 13.358], [4.8, 5.657, 20.981], [4.175, 3.377, 17.46], [8.626, 4.431, 19.059], [0.838, 5.804, 16.101], [4.152, 9.239, 18.261], [0.723, 3.697, 17.934]]}, "structure_after_r2SCAN": {"cell_angstrom": [10.5, 10.5, 32.0], "elements": "O O Si O O O O O O Si Si Si Si O O Si O Si O O O Si Si O O Si O O Si O O O O Si O Si Si O O Si O O O O O O O O Si O O O Si O O O O Si Si Si Si O Si Si O O O O O Si O O Hf O O Hf O Hf Hf O O O Hf Hf O O Hf O Hf O Hf O O O Hf O Hf O O O O O Hf O O O O O O O O O O O O O O O O Hf O O Hf Hf O O O Hf O O Hf Hf O O O Hf O O Hf Hf O Hf Hf Hf O Te O Te O O O O O O O O Te O O O O Te O O O Te Te O O O Te Te Te O O Te Te O Te O", "tags": "110010010100100011101110111010101001111001101001011001010110000100111010212121212121211122222212111112212222111211112111111211222211222212212122111111111111111111111111111111111111", "positions_angstrom": [[2.779, 9.307, 12.374], [5.566, 10.084, 12.154], [0.344, 5.976, 6.303], [9.718, 9.804, 5.492], [4.869, 3.137, 10.658], [4.152, 6.838, 7.99], [7.251, 0.693, 5.376], [-0.006, 4.453, 12.409], [0.529, 8.757, 7.61], [7.468, 2.888, 12.606], [0.458, 9.596, 8.982], [3.5, 6.407, 6.563], [3.799, 6.797, 10.862], [6.832, 5.11, 6.853], [0.654, 3.058, 8.035], [5.507, 4.121, 6.722], [6.831, 10.366, 9.843], [9.181, 8.396, 11.225], [8.401, 5.405, 9.295], [6.113, 8.684, 7.996], [2.682, 2.092, 9.44], [5.033, 4.434, 9.683], [7.725, 5.527, 10.737], [4.323, 5.068, 6.106], [5.082, 6.59, 16.502], [1.659, 8.529, 11.446], [2.894, 4.933, 17.339], [5.189, 3.599, 8.23], [1.074, 2.054, 9.198], [5.562, 2.706, 5.85], [6.176, 5.458, 10.21], [8.28, 10.356, 7.579], [8.636, 2.72, 13.746], [6.818, 10.139, 8.263], [4.544, 0.043, 5.46], [0.902, 3.237, 11.911], [4.018, 10.381, 12.545], [4.588, 6.749, 12.259], [9.603, 9.001, 9.752], [5.759, 1.071, 6.013], [3.595, 9.379, 7.61], [4.363, 8.139, 10.022], [7.786, 4.238, 11.737], [9.48, 6.137, 7.233], [8.137, 9.444, 11.915], [8.721, 3.647, 7.583], [3.735, 7.748, 5.601], [1.646, 9.343, 10.043], [0.486, 8.895, 5.976], [0.357, 2.394, 10.621], [8.38, 6.941, 11.283], [1.92, 6.02, 6.781], [4.563, 8.34, 8.414], [5.879, 5.294, 14.106], [1.916, 9.595, 5.531], [3.759, 5.395, 9.995], [0.292, 7.362, 5.407], [6.991, 10.498, 11.437], [3.414, 2.474, 10.838], [8.717, 0.44, 6.108], [3.476, 9.358, 5.982], [0.119, 4.393, 5.824], [10.071, 3.192, 6.819], [0.75, 2.166, 17.061], [9.642, 1.796, 6.106], [0.574, 0.648, 8.606], [0.129, 8.406, 12.026], [2.461, 3.538, 11.604], [2.218, 7.055, 11.166], [8.234, 5.179, 7.72], [7.478, 1.512, 11.732], [5.866, 0.78, 7.609], [6.084, 5.924, 25.283], [2.922, 8.131, 15.078], [4.335, 7.038, 24.992], [5.903, 6.976, 21.201], [6.082, 4.552, 26.755], [4.431, 4.329, 22.678], [0.836, 3.261, 26.383], [9.74, 8.397, 22.743], [2.585, 4.552, 26.754], [6.093, 0.369, 23.24], [7.835, 8.511, 26.379], [0.966, 9.591, 22.704], [0.837, 9.766, 24.796], [6.114, 3.118, 23.062], [7.784, 4.258, 22.686], [4.571, 2.881, 21.122], [2.583, 5.924, 25.28], [2.584, 9.802, 26.755], [9.585, 0.678, 25.279], [9.584, 4.554, 26.756], [2.585, 2.111, 26.81], [6.085, 7.361, 26.808], [2.614, 6.925, 21.607], [0.836, 4.516, 24.799], [9.808, 7.12, 21.114], [9.432, 5.681, 22.814], [6.024, 7.355, 19.104], [9.549, 8.664, 19.454], [3.559, -0.221, 16.819], [7.833, 4.516, 24.8], [7.835, 3.26, 26.382], [3.407, 5.591, 14.495], [9.585, 2.113, 26.807], [2.584, 7.36, 26.805], [4.335, 1.789, 24.992], [9.585, 7.364, 26.807], [7.768, 0.118, 21.298], [6.854, 5.045, 17.919], [8.57, 9.92, 17.218], [7.833, 9.766, 24.795], [0.935, 5.74, 21.194], [9.625, 0.413, 23.162], [1.878, 8.387, 18.169], [2.607, 0.377, 23.113], [7.834, 7.04, 24.991], [7.091, 5.102, 20.781], [6.12, 5.694, 23.054], [6.129, 1.591, 21.663], [5.962, 8.363, 22.762], [7.841, 2.711, 21.137], [9.573, 1.596, 21.522], [6.084, 0.675, 25.282], [9.519, 3.146, 22.969], [7.833, 7.72, 21.288], [9.584, 9.804, 26.748], [0.836, 8.511, 26.379], [4.334, 9.762, 24.798], [0.836, 1.792, 24.992], [7.826, 9.235, 22.767], [0.707, 4.318, 22.626], [4.336, 4.514, 24.797], [6.085, 2.111, 26.808], [6.085, 9.802, 26.754], [4.335, 8.508, 26.381], [2.618, 3.24, 19.338], [7.834, 1.792, 24.991], [2.584, 0.675, 25.283], [0.714, 9.917, 19.241], [0.834, 7.041, 24.99], [4.299, 9.611, 22.604], [9.584, 5.926, 25.283], [4.336, 3.26, 26.381], [4.786, 3.334, 15.845], [2.666, 2.165, 20.921], [9.301, 0.784, 19.433], [10.219, 3.569, 14.322], [6.092, 2.804, 13.43], [0.755, 0.721, 17.734], [4.0, 0.129, 14.174], [2.753, 10.434, 19.428], [2.6, 5.65, 23.198], [6.601, 0.989, 18.05], [2.328, 2.435, 16.587], [4.801, 0.266, 21.064], [8.03, 9.911, 19.197], [0.642, 2.876, 21.101], [9.264, 5.802, 19.438], [2.598, 8.34, 23.013], [0.64, 0.268, 21.073], [4.559, 3.885, 14.049], [1.096, 8.259, 20.917], [3.549, 1.177, 11.751], [6.059, 9.053, 16.664], [6.989, 0.162, 16.428], [1.014, 5.3, 17.96], [4.153, 8.171, 20.961], [2.585, 3.304, 22.529], [-0.164, 2.144, 15.721], [4.717, 6.906, 14.307], [2.555, 9.904, 15.247], [6.657, 7.015, 17.37], [0.874, 2.363, 13.336], [4.242, 5.66, 21.177], [3.742, 3.266, 17.584], [8.023, 4.402, 19.252], [0.287, 5.74, 16.39], [3.599, 9.12, 18.428], [0.281, 3.458, 17.972]]}, "run_times": ["melt and quench of 2 cells with the learned potential PET-MAD, 64 runs (180 atoms): 2,871 to 10,060 s each on 4 vCPUs (AMD EPYC, Intel Xeon).", "r²SCAN relaxation, 128 runs (180 atoms): 181 to 1,734 s each on 16 vCPUs (AMD EPYC, Intel Xeon).", "HSE06 single point, 4 runs (180 atoms): 1,315 to 2,470 s each on 16 vCPUs (Intel Xeon)."]}